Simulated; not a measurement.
{"formula": "Rb2BaU2O7", "space_group": "I4/mmm", "property": "lattice thermal conductivity", "of": {"temperature_K": 300}, "method": {"name": "harmonic phonons by finite displacements in r²SCAN+U", "program": "Our DFT code for the forces and phonopy 4.13 for the interpolation, with our own scripts for the force constants and sums", "known_error": "In our tests of r²SCAN, 11 of 136 crystals with a measured structure had an imaginary mode, and in 7 crystals whose lowest mode was at 20i to 73i cm⁻¹, VASP's lay within 9 cm⁻¹ of it."}, "notes": ["Its magnetic state has less symmetry than its space group, as has any distortion that comes with it, which can split modes, and where it makes two kinds of one named point, the softer is listed.", "Wavevectors q are in the reciprocal axes of the conventional cell.", "The vibrations are calculated without spin–orbit coupling, which can shift them with such heavy atoms.", "The remaining notes are on the crystal's structure and ground state.", "The ground state's moments on uranium are the spins alone, without the orbital moments that spin–orbit coupling brings. The real moments on uranium, and their order, may be quite different, or they may vanish.", "In our tests on UO₂, CeO₂ and CeF₃, the gap in r²SCAN+U was about 1 to 3 eV too narrow (against the measured gaps in Chen and Kaltsoyannis, J. Phys. Chem. C 126, 11426, 2022; Lukens et al., Chemical Science, 2023; and Itoh et al., Journal of Luminescence, 2009).", "With spin–orbit coupling a gap in r²SCAN+U is usually too narrow, so it needn't be nearer the real one than the gap without.", "r²SCAN+U can choose the wrong magnetic order, or give one to a crystal that really has none."], "structure": {"cell": {"a": 4.386, "c": 22.818}, "sites": [["Rb", "4e", 0, 0, 0.1927], ["Ba", "2a", 0, 0, 0], ["U", "4e", 0, 0, 0.4039], ["O", "2b", 0, 0, 0.5], ["O", "4e", 0, 0, 0.3171], ["O", "8g", 0, 0.5, 0.0867]], "relaxed_in": "r²SCAN+U (U = 1 eV on uranium)", "starting_structure": "a calculated one from the Alexandria database"}, "values": {"conductivity_W_per_m_K": null}, "ground_state": {"method": "r²SCAN+U", "program": "our DFT code", "energy_above_hull_meV_per_atom": 0, "magnetic_order": "antiferromagnetic"}, "notes_on_the_results": {"notes": ["No conductivity was calculated, since the Boltzmann equation needs every phonon to be real.", "There are imaginary modes at 2 of the 5 wavevectors that were calculated. The lowest calculated mode is 29i cm⁻¹ at q = (1/2, 1/2, 0). It has 100% of its kinetic energy on O, and moves the atoms mostly perpendicular to c. O moves furthest. So the crystal would distort at 0 K, unless zero-point motion prevents it. Heat can make such a structure stable, which harmonic phonons can't show."]}, "run_times": {"this_property": ["Our DFT code, r²SCAN+U single point, 54 runs (spin-polarised): from 53 s (24 atoms, 96 k-points) to 16 min (48 atoms, 48 k-points) on 16 vCPUs, summing to 5.9 h.", "Our DFT code, PBEsol+U single point, 4 runs (24 atoms, spin-polarised): from 44 s (15 k-points, light settings) to 51 s (24 k-points) on 4 vCPUs (Intel Xeon), summing to 3.2 min.", "Our DFT code, PBEsol+U single point (24 atoms, 120 k-points, spin-polarised): 54 s on 16 vCPUs (Intel Xeon).", "Our DFT code, PBEsol+U search for the lowest filling of the orbitals, 2 runs (24 atoms, 9 k-points, spin-polarised, light settings): 33 to 34 s each on 4 vCPUs (Intel Xeon).", "Our DFT code, PBEsol+U relaxation (24 atoms, 24 k-points, spin-polarised, 7 steps): 31 s on 16 vCPUs (AMD EPYC).", "Our DFT code, PBEsol+U single point with band energies, 2 runs (24 atoms, 120 k-points, spin-polarised): 43 s (bands at 10 k-points) and 61 s (bands at 48 k-points) on 16 vCPUs (Intel Xeon).", "Our DFT code, PBEsol+U DFPT permittivity and Born charges with their ground state (24 atoms, 24 k-points, 96-point k-mesh for the field's response in a reduced basis, spin-polarised): 6.9 min on 16 vCPUs (Intel Xeon).", "phonopy, phonon spectrum and thermal properties from given force constants (12 atoms): 6 s on 4 vCPUs (Intel Xeon).", "phonopy, phonon density of states from given force constants (12 atoms): 3 s on 4 vCPUs (Intel Xeon).", "Together these used 97 vCPU-hours."]}}